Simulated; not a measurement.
{"formula": "AuSb2P", "space_group": "Pmm2", "property": "Mössbauer parameters", "of": {"nucleus": "121Sb"}, "method": {"name": "r²SCAN", "program": "dft", "known_error": "In our tests its isomer shifts missed 16 measured ones by 0.5 mm/s on average, and its quadrupole couplings missed 83 measured ones of various elements, three of them Sb's, by 10% in the median."}, "notes": ["The parameters are for atoms at rest. Velocities are for the γ ray of 37.13 keV. The coupling is eQVzz, for the ground level's tabulated quadrupole moment Q of −543 mb (Stone, IAEA, INDC(NDS)-0833, 2021). A site's number counts its element's sites in the structure's order.", "The isomer shift is against InSb, from the density at the nucleus by a straight line that is fitted to the measured shifts of 16 sites. In our tests that line put InSb itself at +0.47 mm/s, and not at zero. How well it ranks similar crystals hasn't been tested.", "Spin–orbit coupling is left out, which can move the gradients at and beside Au and Sb. In our tests it moved some heavy elements' by next to nothing, and Bi's in Bi₂Se₃ by over half.", "Where the asymmetry is near 1, the signs and Vzz's axis say little."], "structure": {"cell": {"a": 3.83, "b": 5.61, "c": 4.29}, "sites": [["Au", "1a", 0, 0, 0], ["Sb", "1b", 0, 0.5, 0.0492], ["Sb", "1c", 0.5, 0, 0.5033], ["P", "1d", 0.5, 0.5, 0.4516]], "relaxed_in": "r²SCAN", "starting_structure": "a calculated one from the Alexandria database"}, "values": {"sites": {"Sb1": {"isomer_shift_mm_per_s": -2.18, "quadrupole_coupling_mm_per_s": 5.7, "Vzz_1e21_V_per_m2": -13.0, "asymmetry": 0.73, "Vzz_axis": "along b (towards a neighbouring Au)"}, "Sb2": {"isomer_shift_mm_per_s": -2.82, "quadrupole_coupling_mm_per_s": -6.68, "Vzz_1e21_V_per_m2": 15.2, "asymmetry": 0.92, "Vzz_axis": "along b (towards a neighbouring P)"}}, "mean_isomer_shift_mm_per_s": -2.5}, "ground_state": {"method": "r²SCAN", "program": "dft", "energy_above_hull_meV_per_atom": 101, "magnetic_order": "none"}, "notes_on_the_results": {"notes": ["By Löwdin's projections, Sb1's valence shell holds 1.76 s and 3.07 p electrons, of which the p orbital along the axis of Vzz holds 1.23 electrons, and the two across it 0.92 each on average; Sb2's valence shell holds 1.84 s and 3.21 p electrons, of which the p orbital along the axis of Vzz holds 0.88 electrons, and the two across it 1.17 each on average. These counts move charge from anions to cations, so they compare only between sites with like neighbours, and to about 0.03 electron. In our tests such counts followed large changes of a gradient, but not always those of about 10%. In a few test crystals an s electron was worth about −19 mm/s of shift, and a p electron +1."]}, "run_times": {"this_property": ["r²SCAN single point with electric field gradients, 2 runs (4 atoms): 15 s (4,200 k-points) and 35 s (10,584 k-points) on 16 vCPUs (AMD EPYC).", "r²SCAN single point (4 atoms, 2,288 k-points): 40 s on 4 vCPUs (AMD EPYC).", "Together these used 16 vCPU-minutes."]}}